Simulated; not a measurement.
{"formula": "GaSnSe2", "space_group": "I4/mcm", "property": "optical response and colour of a metal", "method": {"name": "r²SCAN+rVV10", "program": "dft", "known_error": "In our tests on 21 metals, its reflectance near 633 nm missed the measured one by 4 percentage points in the median, but by 19 to 28 in copper, TiN and AuAl₂, and in an earlier test by 38 in VN."}, "notes": ["The spectrum is that of independent particles, without local fields or spin–orbit coupling. The free electrons' damping isn't calculated, but taken as 0.1 eV. The transitions between bands are smeared by 0.1 eV, and their lifetimes, which would smooth peaks and dips, are left out.", "A reflectance is a flat surface's at normal incidence, and the colour is that of its mirror reflection in daylight. They and ε are means over polarisations. The film is free-standing and has that mean ε, and the sunlight is AM1.5G. The sphere is far smaller than the wavelength, and a value for a range is a mean over photon energy. The dip is the lowest clear local minimum from 390 to 750 nm, and its place is only rough.", "The lowest plasmon is taken as the first energy at which ε₁ rises through zero with an ε₂ under 2, or under 5 if that zero is sharp. The strongest peak of energy loss can lie far higher. Over 8 eV ε₁ often grazes zero, so the plasmon can be many eV wide, and another zero could have counted. Its energy hasn't been tested against measurement."], "values": {"unscreened_plasma_energy_of_free_electrons_eV": 3.45, "least_unscreened_plasma_energy_over_polarisations_eV": 2.46, "polarisation_of_plasmon_and_onset": "along c", "lowest_plasmon_eV": 16.47, "interband_onset_eV": null, "reflectance_percent": {"450 nm": 30, "550 nm": 32, "633 nm": 31, "650 nm": 32}, "permittivity_at_633_nm": {"ε1": 7.3, "ε2": 2.6}, "dip_in_reflectance": {"wavelength_nm": 480, "reflectance_percent": 29}, "interband_ε2": {"0.5 eV": 19, "0.75 eV": 7.2, "1 eV": 5.6, "1.25 eV": 5.3, "1.5 eV": 3.9, "2 eV": 2.6, "3 eV": 8.0, "5 eV": 10}, "colour_CIELAB": {"L*": 63, "a*": -1, "b*": 2, "C*": 2}, "sunlight_absorbed_by_an_opaque_piece_percent": 61, "daylight_through_a_10_nm_film_percent": 56, "width_of_hyperbolic_range_eV": 0.81, "absorption_of_a_small_sphere_in_water_um2_per_um3": {"400 to 700 nm": 12, "700 to 1350 nm": 8.3}, "mean_interband_ε2_from_800_to_2500_nm": 6.9}, "structure": {"cell": {"a": 8.082, "c": 6.386}, "sites": [["Ga", "4b", 0, 0.5, 0.25], ["Sn", "4c", 0, 0, 0], ["Se", "8h", 0.162, 0.662, 0]], "relaxed_in": "r²SCAN+rVV10", "starting_structure": "a calculated one from the Alexandria database"}, "ground_state": {"method": "r²SCAN+rVV10", "program": "dft", "energy_above_hull_meV_per_atom": 91, "magnetic_order": "none"}, "notes_on_the_results": {"notes": ["The free electrons' plasma energy is 3.45 eV (2.5 across c and 4.9 along c). The plasmon is given for light polarised along c, where the crystal conducts best. That polarisation's ε₁ first rises through zero at 2.07 eV, but with an ε₂ of 3.9 that is too damped to count as a plasmon. With such a loss a zero counts only if its width is under a fifth of its energy, and this one's width is 1.34 eV. The lowest zero that is sharp, or has little loss, is the plasmon at 16.47 eV.", "Up to 8 eV, the mean ε₂ of the transitions between bands has a local peak of 14 at 4.3 eV. For light polarised along c, the ε₂ of the transitions between bands is already over 1 at 0.3 eV, the lowest energy that is looked at, so no onset is given. A clear window, in which it stays under 1 just above the plasmon, is looked for only where the plasmon lies under 5 eV.", "At 633 nm, by axis, ε is 11 + 2.1i across c and −0.89 + 3.6i along c. Depending on the polarisation, it reflects 30% across c and 33% along c, a contrast of 3 points.", "Between 0.5 and 5 eV, a small sphere of it in water absorbs with its most prominent peak at 1.80 eV, where its cross-section for each volume is 18 μm² per μm³ and ε is −2.9 + 3.7i for the polarisation that absorbs most. By 5 eV that cross-section has risen further, to 49. The sphere's plasmon needs ε₁ near −3.5 and a small ε₂.", "From 0.91 eV to 1.72 eV the crystal is hyperbolic: ε₁ is negative for one polarisation and positive for another, and in both larger in size than ε₂. The loss matters least at 1.45 eV, where ε is 6.6 + 4.3i across c and −8.3 + 5.6i along c. Its lower end is set by the positive ε₁, and just beyond it ε is 4.8 + 4.8i across c. Its upper end is set by the negative ε₁, and just beyond it ε is −3.9 + 3.9i along c."]}, "run_times": {"this_property": ["r²SCAN+rVV10 single point with independent-particle optics (8 atoms, 7×7×7 k-mesh, 118 bands, k·p interpolation between the k-points): 62 s on 4 vCPUs (AMD EPYC)."]}}